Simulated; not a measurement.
{"formula": "La4GeSb2", "space_group": "I-42d", "property": "electric field gradients and quadrupole couplings", "method": {"name": "r²SCAN+rVV10", "program": "dft", "known_error": "In our tests on 74 crystals, none a known magnet or with a U, 83 quadrupole couplings lay typically 10% from the measured ones, but small ones can be far off, and in four salts with nearly degenerate d orbitals Fe's Mössbauer splittings were mostly 1.6 to 3 times too large."}, "notes": ["The gradients are for atoms at rest. Vzz is the tensor's principal value of largest size. A coupling is the size of eQVzz/h, for the isotope's tabulated quadrupole moment Q (Stone, IAEA, INDC(NDS)-0833, 2021).", "Spin–orbit coupling is left out, which can move the gradients at and beside Sb. In our tests it moved some heavy elements' by next to nothing, and Bi's in Bi₂Se₃ by over half.", "The gradients are those of the magnetic state, whose order, uneven filling of the orbitals or slight distortion can give a site a gradient or an asymmetry that the structure's symmetry forbids. Where it makes a site's atoms differ, the largest is given. An NQR line leaves out the hyperfine field of that order, which would split it."], "caution": "Some of these results are doubtful; see the notes after them.", "values": {"sites": {"La": {"Vzz_1e21_V_per_m2": -6.21, "asymmetry": 0.8, "isotope": "139La", "quadrupole_coupling_size_MHz": 30.9, "highest_NQR_line_MHz": 6.18}, "Ge": {"Vzz_1e21_V_per_m2": 5.4, "asymmetry": 0.0, "isotope": "73Ge", "quadrupole_coupling_size_MHz": 25.6, "highest_NQR_line_MHz": 4.27}, "Sb": {"Vzz_1e21_V_per_m2": 6.48, "asymmetry": 0.91, "Vzz_axis": "at right angles to c", "isotope": "121Sb", "quadrupole_coupling_size_MHz": 85.0, "highest_NQR_line_MHz": 22.8}}}, "structure": {"cell": {"a": 9.523, "c": 9.704}, "sites": [["La", "16e", 0.0692, 0.1907, 0.298], ["Ge", "4a", 0, 0, 0], ["Sb", "8d", 0.3834, 0.25, 0.125]], "relaxed_in": "r²SCAN+rVV10", "starting_structure": "a guess, made by putting other elements into another crystal's structure, and relaxing or resizing it with learned potentials"}, "ground_state": {"method": "r²SCAN+rVV10", "program": "dft", "energy_above_hull_meV_per_atom": 7, "magnetic_order": "ferromagnetic", "kind_of_order_is_decided_in_this_method": false}, "notes_on_the_results": {"notes": ["By Löwdin's projections, Sb's p orbital along the axis of Vzz holds 1.26 electrons, and the two across it 1.28 each on average. These counts move charge from anions to cations, so they compare only between sites with like neighbours, and to about 0.03 electron. In our tests an imbalance of under 0.2 electron followed the gradient poorly.", "At La and Ge, a coarser mesh of k-points may change the gradient by up to a quarter, or by 0.04 × 10²¹ V/m² where it is small.", "Where the asymmetry is near 1, Vzz's sign and axis say little.", "The remaining notes are on the crystal's structure and ground state.", "The magnetic order is undecided, since the lowest states are too close to rank with confidence. DFT often gives a metal weak moments that the real one lacks, so this one's may not be real."]}, "run_times": {"this_property": ["r²SCAN+rVV10 single point with electric field gradients, 2 runs (14 atoms, spin-polarised): 84 s (6×6×6 k-mesh) and 2.4 min (8×8×8 k-mesh) on 16 vCPUs (AMD EPYC).", "r²SCAN+rVV10 single point (14 atoms, 6×6×6 k-mesh, spin-polarised): 1.8 min on 16 vCPUs (AMD EPYC).", "Together these used 89 vCPU-minutes."]}}